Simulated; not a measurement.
{"formula": "NaSrTaS4", "space_group": "P2_1/m", "property": "orbital make-up of the electronic states", "method": {"name": "r²SCAN+rVV10, with Löwdin's projections of the states", "program": "our DFT code", "known_error": "In our tests on 61 crystals, our DFT code and VASP agreed within 0.05 eV on a centre and 1 point on a share nine times in ten, but another choice of orbitals often changes a share by 10 to 60% of itself, and typically moves a centre by 0.1 eV, or by 0.3 for an early metal's d and 0.7 for a metal's p."}, "notes": ["Our DFT code projects the states on free atoms' orbitals, made orthogonal by Löwdin's method, and our own script averages over energy, so counts and shares are approximate.", "A shell's centre is the mean energy of the middle 80% of its filled states, over all its element's atoms, and its marks are the means around their 10% and 90% points. Its count includes its share of the bonds, so a formally empty shell has one too.", "Energies are from the valence-band top, and states are counted down to −17 eV. A shell may have gaps between its marks, so its centre is a mean and needn't be a level. Weight in a distant band can pull a mark far out, and the centre too.", "The shares of the highest filled and the lowest empty state are means over any states that are degenerate with them. Those within 0.3 eV can differ, since a flatter band nearby can outweigh that state.", "The rest of the states lies in shells that aren't named, such as most elements' outer s, or in no orbital, as between the atoms. Most metals' empty p shells aren't projected on, so their neighbours' counts and shares take in part of that weight.", "The empty d shell of Sr is projected on for the shares, and not for the counts.", "The d shell of Sr is wide enough to take in part of the neighbours' states, so its weight in the filled states can be too high.", "These states are calculated without spin–orbit coupling, which would split Ta 5d.", "The remaining notes are on the crystal's structure and ground state.", "The gap in r²SCAN+rVV10 is typically 20 to 30% too narrow, by our tests."], "values": {"filled_shells": {"Ta 5d": {"electrons_per_atom": 3.7, "centre_eV": null, "lower_mark_eV": null, "upper_mark_eV": -1.7}, "S 3p": {"electrons_per_atom": 4.8, "centre_eV": -1.84, "lower_mark_eV": -3.2, "upper_mark_eV": -0.5}}, "shares_within_0.3_eV_of_the_valence_band_top_percent": {"S 3p": 96, "Sr 4d": 1, "Ta 5d": 1, "the rest": 2}, "shares_within_0.3_eV_of_the_conduction_band_bottom_percent": {"Ta 5d": 62, "S 3p": 18, "Sr 4d": 10, "the rest": 10}, "shares_of_the_highest_filled_state_percent": {"S 3p": 98, "the rest": 1}, "shares_of_the_lowest_empty_state_percent": {"Ta 5d": 66, "S 3p": 13, "Sr 4d": 13, "the rest": 8}}, "structure": {"cell": {"a": 6.746, "b": 6.8, "c": 8.117, "beta": 108.02}, "sites": [["Na", "2e", 0.2165, 0.25, 0.049], ["Sr", "2e", 0.256, 0.25, 0.5612], ["Ta", "2e", 0.7624, 0.25, 0.1876], ["S", "2e", 0.5677, 0.25, 0.3721], ["S", "2e", 0.5778, 0.25, 0.905], ["S", "4f", 0.0098, 0.0056, 0.7462]], "relaxed_in": "r²SCAN+rVV10", "starting_structure": "a calculated one from the Alexandria database"}, "ground_state": {"method": "r²SCAN+rVV10", "program": "our DFT code", "energy_above_hull_meV_per_atom": 24, "magnetic_order": "none"}, "notes_on_the_results": {"notes": ["Part of Ta 5d lies far down, among the s bands, which pull its lower mark down to −8.7 eV, and can pull its centre too, which comes out at −2.87 eV, so neither is given as a value."]}, "run_times": {"this_property": ["Our DFT code, r²SCAN+rVV10 single point with density of states, 2 runs (14 atoms, 4×4×4 k-mesh, 504-point k-mesh for the density of states): 44 to 69 s each on 16 vCPUs (Intel Xeon).", "Of these, the runs added for the analysis of the shells (methods run: r²SCAN+rVV10) used 12 vCPU-minutes.", "Of these, the runs added for the analysis of the band edges (methods run: r²SCAN+rVV10) used 18 vCPU-minutes.", "A calculation may also rest on runs that weren't added for it."]}}